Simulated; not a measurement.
{"formula": "BiScSe3", "space_group": "P2_1/m", "property": "band gap", "method": {"name": "HSE06, without phonons or spin–orbit coupling, but for the values that name the coupling", "program": "dft", "known_error": "In our tests on 56 compounds of Tl, Pb or Bi, HSE06 without spin–orbit coupling missed the measured gap by 0.5 eV on average, and was usually too wide."}, "notes": ["HSE06's band edges were sought on its k-mesh, at points where the ground state's bands lie at or near their edges, and where its own levels pointed to a narrower gap. So a place that symmetry doesn't fix is usually taken from those bands, and is only rough.", "The change that spin–orbit coupling makes to the gap is from HSE06 made self-consistent with it.", "The gap with the coupling is the one to compare with measurement.", "In our tests on 16 gaps under 4 eV, HSE06 with the coupling was 0.2 eV narrower than measured on average, and it can be 1 eV narrower in an ionic crystal.", "Coordinates of k are in the reciprocal axes of the conventional cell."], "values": {"band_gap_eV": 1.54, "gap_type": "indirect", "valence_top_at": "near k = (0.13, 0.02, 0.46)", "conduction_bottom_at": "near k = (0.16, 0, −0.08)", "least_direct_gap_eV": 1.9, "least_direct_gap_at": "Γ", "band_gap_with_spin_orbit_eV": 0.84, "least_direct_gap_with_spin_orbit_eV": 1.18}, "structure": {"cell": {"a": 6.723, "b": 3.975, "c": 10.41, "beta": 100.09}, "sites": [["Bi", "2e", 0.1511, 0.25, 0.1483], ["Sc", "2e", 0.2656, 0.25, 0.5148], ["Se", "2e", 0.5364, 0.25, 0.3467], ["Se", "2e", 0.7367, 0.25, 1.0144], ["Se", "2e", 0.9466, 0.25, 0.6388]], "relaxed_in": "r²SCAN+rVV10", "starting_structure": "a calculated one from the Alexandria database"}, "ground_state": {"method": "r²SCAN+rVV10", "program": "dft", "energy_above_hull_meV_per_atom": 35, "band_gap_eV": 1.16, "band_gap_with_spin_orbit_eV": 0.63, "magnetic_order": "none"}, "notes_on_the_results": {"notes": ["At their nearest, the two edges' k-points lie 0.29 Å⁻¹ apart."]}, "run_times": {"this_property": ["HSE06 single point with band energies, 2 runs (10 atoms): 31 s (70 k-points, bands at 5 k-points) and 48 s (18 k-points, bands at 4 k-points) on 16 vCPUs.", "HSE06+SOC single point with band energies (10 atoms, 18 k-points, bands at 4 k-points): 3.8 min on 16 vCPUs (Intel Xeon).", "Together these used 82 vCPU-minutes."]}}